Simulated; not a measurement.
{"formula": "Na2NiF4", "space_group": "Pbca", "property": "Bader charges", "method": {"name": "r²SCAN+U (U = 2.4 eV on Ni), with Bader's analysis of the density", "program": "our DFT code", "known_error": "In our tests on over 100 crystals, our DFT code's and VASP's mean charges of an element differed by 0.01 e in the median, and by about 0.3 e at most, in perchlorates, where our DFT code's match a calculation with all the electrons."}, "notes": ["A Bader charge is not an oxidation state: in a salt it's usually smaller, and in an alloy it also counts how the atoms share the space.", "Our own script averages the atoms' charges, and gives any maximum of the density on a bond between two like atoms of a non-metal or metalloid to those atoms.", "The remaining notes are on the crystal's structure and ground state.", "In our tests on five chlorides and bromides, the gap in r²SCAN with a U was up to 1.5 eV too narrow. We have tested no fluoride, whose gap may be several eV too narrow.", "r²SCAN+U can choose the wrong magnetic order, or give one to a crystal that really has none."], "structure": {"cell": {"a": 5.382, "b": 5.605, "c": 11.386}, "sites": [["Na", "8c", 0.0043, 0.0696, 0.3477], ["Ni", "4a", 0, 0, 0], ["F", "8c", 0.0948, 0.035, 0.8333], ["F", "8c", 0.1944, 0.1992, 0.5367]], "relaxed_in": "r²SCAN+U (U = 2.4 eV on Ni)", "starting_structure": "a calculated one from the Alexandria database"}, "values": {"mean_charges_e": {"Na": 0.9, "Ni": 1.47, "F": -0.82}, "mean_basin_volumes_Å3": {"Na": 8.3, "Ni": 8.7, "F": 15.1}}, "ground_state": {"method": "r²SCAN+U", "program": "our DFT code", "energy_above_hull_meV_per_atom": 15, "magnetic_order": "antiferromagnetic"}, "notes_on_the_results": {"notes": ["The remaining notes are on the crystal's structure and ground state.", "Another structure of this formula, one built by analogy with a form of Na₂CuF₄, in space group Pbam, lies 15 meV per atom below the crystal."]}, "run_times": {"this_property": ["Our DFT code, r²SCAN+U single point with Bader charges (28 atoms, 120 k-points, spin-polarised): 1.9 min on 16 vCPUs (Intel Xeon)."]}}